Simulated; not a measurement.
{"formula": "Rb3Li2ZnF9", "space_group": "P-3m1", "property": "relaxed structure and formation energy", "method": {"name": "r²SCAN", "program": "dft", "known_error": "On oxides and halides in our tests, it missed measured formation enthalpies by 0.07 eV per atom and volumes by 1% on average. Its competing phases and elements may have used any of our builds. Put on one zero, their energies agreed within 0.13 meV per atom in nine of ten, but about one magnetic run in fifty ended in another state."}, "notes": ["A learned potential took the relaxation's first steps, and DFT finished it. No distortion of lower symmetry was looked for, except any that an order of spins or orbitals brings, so the crystal may be unstable against one.", "The hull is built from a list of measured and predicted phases of these elements, in the same method. Most of those were relaxed by a learned potential and then loosely by DFT, which in a few left the potential's cell as it was.", "The states at the Fermi level are averaged over about 0.1 eV.", "A label such as Rb1 counts that element's sites, in the structure's order.", "The formation energy is relative to bcc Rb, bcc Li, hcp Zn and F₂ molecules.", "Our list of phases has no other structure of this formula, so none was compared.", "Without a U, r²SCAN can turn an insulating oxide or halide with moments into a metal.", "r²SCAN can give a metal moments that are too large, or that the real one lacks, and can choose the wrong order."], "caution": "Some of these results are doubtful; see the notes after them.", "structure": {"cell": {"a": 5.844, "c": 7.181}, "sites": [["Rb", "1a", 0, 0, 0], ["Rb", "2d", "1/3", "2/3", 0.327], ["Li", "2d", "1/3", "2/3", 0.8854], ["Zn", "1b", 0, 0, 0.5], ["F", "3e", 0.5, 0, 0], ["F", "6i", 0.1539, 0.8461, 0.6529]], "relaxed_in": "r²SCAN", "before_relaxation": {"source": "a calculated one from the Alexandria database", "space_group": "P-3m1", "cell": {"a": 5.904, "c": 7.289}, "sites": [["Rb", "1a", 0, 0, 0], ["Rb", "2d", "1/3", "2/3", 0.3295], ["Li", "2d", "1/3", "2/3", 0.856], ["Zn", "1b", 0, 0, 0.5], ["F", "3e", 0.5, 0, 0], ["F", "6i", 0.158, 0.842, 0.6568]]}}, "values": {"formation_energy_eV_per_atom": -2.575, "energy_above_hull_meV_per_atom": 36, "cohesive_energy_eV_per_atom": 3.56, "band_gap_eV": 0.0, "states_at_fermi_level_per_eV_per_atom": 0.49, "unenhanced_sommerfeld_coefficient_mJ_per_K2_per_mol_of_atoms": 1.16, "density_g_per_cm3": 3.96, "volume_Å3_per_atom": 14.16, "magnetic_order": "ferromagnetic", "kind_of_order_is_decided_in_this_method": true, "net_moment_μB_per_formula_unit": 2.0, "dimensions_of_bonding": 3, "is_polar": false, "nearest_neighbours_Å": {"Li–F": 1.88, "Zn–F": 1.91, "Rb–F": 2.89}, "neighbours": {"Rb1": "12 F (6 at 2.92 and 6 at 2.94 Å) [RbF₁₂ cuboctahedron]", "Rb2": "12 F (3 at 2.89, 6 at 2.93 and 3 at 2.96 Å) [RbF₁₂ cuboctahedron]", "Li": "6 F (3 at 1.88 and 3 at 2.47 Å) [LiF₆ octahedron, uneven bonds, angles 79 to 102°]", "Zn": "6 F at 1.91 Å [ZnF₆ octahedron]", "F1": "2 Li at 1.88 Å (180° apart) and 4 Rb (2 at 2.89 and 2 at 2.92 Å)", "F2": "1 Zn at 1.91 Å, 1 Li at 2.47 Å and 4 Rb (2 at 2.93, 1 at 2.94 and 1 at 2.96 Å)"}, "shortest_distances_of_other_pairs_Å": {"Rb–Li": 3.17, "Rb–Zn": 3.59, "Li–Li": 3.75}, "lowest_mixture_of_other_formulas": [{"formula": "Rb2ZnF5", "space_group": "P4/mmm", "share_of_atoms": 0.533, "formation_energy_eV_per_atom": -2.545, "structure_is_from": "Alexandria"}, {"formula": "LiF", "space_group": "Fm-3m", "share_of_atoms": 0.267, "formation_energy_eV_per_atom": -3.171, "structure_is_from": "the Materials Project"}, {"formula": "RbF2", "space_group": "I4/mmm", "share_of_atoms": 0.2, "formation_energy_eV_per_atom": -2.038, "structure_is_from": "Alexandria"}], "energy_above_that_mixture_meV_per_atom": 36}, "notes_on_the_results": {"notes": ["Through its 6 F, Li shares corners with 3 Li (Li–F–Li 180°) and 3 Zn. Through its 6 F, Zn shares corners with 6 Li. That count leaves out Rb.", "The Zn ions lie on a symmetry axis and, by a rough count from the net moment, may have their d level partly filled. Uniform strains that split it led to no clearly lower state, but no run started from a Jahn–Teller distortion that alternates from ion to ion. So r²SCAN could have missed a gap that needs such a distortion, or an order of the orbitals or charges.", "Its Fermi level lies about 0.3 eV below a gap of about 7.4 eV, with 2 holes between them for every 15 atoms."]}, "run_times": {"relaxation_and_ground_state": ["The learned potential PET-MAD, first guess at the structure, which DFT may not use (15 atoms): 9 s on 4 vCPUs (AMD EPYC).", "r²SCAN single point, 8 runs (15 atoms): from 17 s (100 k-points, light settings) to 51 s (192 k-points, spin-polarised, light settings) on 4 vCPUs (Intel Xeon), summing to 3.4 min.", "r²SCAN single point, 8 runs (spin-polarised): from 9 s (30 atoms, 50 k-points, light settings) to 2.8 min (60 atoms, 144 k-points) on 16 vCPUs (Intel Xeon), summing to 6.8 min.", "r²SCAN relaxation, 2 runs (spin-polarised): 29 s (15 atoms, 243 k-points, 7 steps) and 49 s (30 atoms, 90 k-points, 6 steps) on 16 vCPUs (Intel Xeon).", "r²SCAN single point with band energies, 2 runs (15 atoms, 576 k-points, spin-polarised): 19 s (bands at 19 k-points) and 24 s (bands at 117 k-points) on 16 vCPUs (Intel Xeon).", "Together these used 2.6 vCPU-hours."]}}